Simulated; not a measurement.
{"series": "Ions by the loss of Me from MCpMe(CO), in the gas", "what_changes": "the central atom, M", "about": "These values are gathered from the members' own records, and the series may have further members that aren't given here. A pair of members is compared in the methods that have both. The methods disagree on it if two put it in opposite orders, each by more than any stated margin, and it's otherwise too close to tell if one is within that margin. Signs are counted likewise. A percentage is null where the mean size is within the margin. Agreement between methods doesn't show that they're right.", "quantities": [{"quantity": "the threshold at 0 K of dissociative attachment, with the electron on what is lost, in eV", "methods_and_checks": ["A threshold is the least energy that an electron has to bring for the parts at rest, with no barrier or resonance calculated, and a negative one means that the step gives out energy. Single points in PySCF, in a triple-zeta basis with diffuse functions (quadruple zeta for CCSD(T)), on ωB97X-D3(BJ) structures, with a shared spin–orbit shift and, unless the value is vertical, zero-point energy. A member may never have been made. Each ion has the lowest form that any start reached. Other isomers weren't searched for, and may lie lower. Thresholds of attachment aren't checked against measurements."], "members": [{"member": "e⁻ + MoCpMe(CO) → MoCp(CO) + CH3⁻", "note": "The methods disagree on the spin of MoCpMe(CO): the singlet is lower in B2GP-PLYP-D3(BJ), by up to 0.05 eV. The relaxed MoCpMe(CO) is taken as the triplet in every method. The sextet of MoCp(CO) lies too close to its doublet to be sure of its spin. Its own record has more doubts.", "ωB97M-V": 2.42, "PBE0-D3(BJ)": 2.46, "r²SCAN-D4": 2.51, "B2GP-PLYP-D3(BJ)": 2.36, "CCSD(T)": 2.35}, {"member": "e⁻ + FeCpMe(CO) → FeCp(CO) + CH3⁻", "note": "In the reference determinant of B2GP-PLYP-D3(BJ), FeCp(CO) is a mixture of spins (⟨S²⟩ is 4.20, against 3.75 for a pure quartet), which makes B2GP-PLYP-D3(BJ) less sure.", "ωB97M-V": 1.83, "PBE0-D3(BJ)": 1.8, "r²SCAN-D4": 2.0, "B2GP-PLYP-D3(BJ)": 2.26}, {"member": "e⁻ + RuCpMe(CO) → RuCp(CO) + CH3⁻", "ωB97M-V": 2.44, "PBE0-D3(BJ)": 2.52, "r²SCAN-D4": 2.52, "B2GP-PLYP-D3(BJ)": 2.65}], "agreement": {"margin": 0.05, "all methods": {"on_each_member's_sign": {"agree": 3, "disagree": 0}, "on_each_pair's_order": {"agree": 2, "disagree": 0, "too_close_to_tell": 1}}, "PBE0-D3(BJ) against ωB97M-V": {"on_each_member's_sign": {"agree": 3, "disagree": 0}, "on_each_pair's_order": {"agree": 2, "disagree": 0, "too_close_to_tell": 1}, "mean_difference": 0.03, "mean_absolute_difference_as_percent_of_the_mean_size": 2.2, "mean_absolute_difference_in_changes_between_members_as_percent_of_their_mean_size": 18.0}, "r²SCAN-D4 against ωB97M-V": {"on_each_member's_sign": {"agree": 3, "disagree": 0}, "on_each_pair's_order": {"agree": 2, "disagree": 0, "too_close_to_tell": 1}, "mean_difference": 0.113, "mean_absolute_difference_as_percent_of_the_mean_size": 5.1, "mean_absolute_difference_in_changes_between_members_as_percent_of_their_mean_size": 14.8}, "B2GP-PLYP-D3(BJ) against ωB97M-V": {"on_each_member's_sign": {"agree": 3, "disagree": 0}, "on_each_pair's_order": {"agree": 2, "disagree": 0, "too_close_to_tell": 1}, "mean_difference": 0.193, "mean_absolute_difference_as_percent_of_the_mean_size": 10.5, "mean_absolute_difference_in_changes_between_members_as_percent_of_their_mean_size": 80.3}}}, {"quantity": "the threshold at 0 K of dissociative ionisation, in eV", "methods_and_checks": ["A threshold is the least energy that an electron has to bring for the parts at rest, with no barrier or resonance calculated, and a negative one means that the step gives out energy. Single points in PySCF, in a triple-zeta basis with diffuse functions (quadruple zeta for CCSD(T)), on ωB97X-D3(BJ) structures, with a shared spin–orbit shift and, unless the value is vertical, zero-point energy. A member may never have been made. Each ion has the lowest form that any start reached. Other isomers weren't searched for, and may lie lower. The check that follows covers only the members that are marked as within it. On 16 measured thresholds of dissociative ionisation (of halomethanes, three hydrides and three carbonyls), ωB97M-V is off by a mean of 0.25 eV (2.1%), which passes the limit of 3% that was set beforehand, as do its trends."], "members": [{"member": "e⁻ + MoCpMe(CO) → MoCp(CO)⁺ + CH3 + 2 e⁻", "note": "The methods disagree on the spin of MoCpMe(CO): the singlet is lower in B2GP-PLYP-D3(BJ), by up to 0.05 eV. The relaxed MoCpMe(CO) is taken as the triplet in every method.", "ωB97M-V": 8.82, "PBE0-D3(BJ)": 8.8, "r²SCAN-D4": 8.83, "B2GP-PLYP-D3(BJ)": 8.79, "CCSD(T)": 8.9}, {"member": "e⁻ + FeCpMe(CO) → FeCp(CO)⁺ + CH3 + 2 e⁻", "note": "The methods disagree on the spin of FeCp(CO)⁺: the triplet is lower in r²SCAN-D4, by up to 0.03 eV. The relaxed FeCp(CO)⁺ is taken as the quintet in every method.", "ωB97M-V": 8.83, "PBE0-D3(BJ)": 8.79, "r²SCAN-D4": 9.28, "B2GP-PLYP-D3(BJ)": 9.06}, {"member": "e⁻ + RuCpMe(CO) → RuCp(CO)⁺ + CH3 + 2 e⁻", "ωB97M-V": 8.88, "PBE0-D3(BJ)": 8.94, "r²SCAN-D4": 8.98, "B2GP-PLYP-D3(BJ)": 8.97}], "agreement": {"margin": 0.05, "all methods": {"on_each_member's_sign": {"agree": 3, "disagree": 0}, "on_each_pair's_order": {"agree": 1, "disagree": 1, "too_close_to_tell": 1}}, "PBE0-D3(BJ) against ωB97M-V": {"on_each_member's_sign": {"agree": 3, "disagree": 0}, "on_each_pair's_order": {"agree": 1, "disagree": 0, "too_close_to_tell": 2}, "mean_difference": 0.0, "mean_absolute_difference_as_percent_of_the_mean_size": 0.5, "mean_absolute_difference_in_changes_between_members_as_percent_of_their_mean_size": null}, "r²SCAN-D4 against ωB97M-V": {"on_each_member's_sign": {"agree": 3, "disagree": 0}, "on_each_pair's_order": {"agree": 1, "disagree": 0, "too_close_to_tell": 2}, "mean_difference": 0.187, "mean_absolute_difference_as_percent_of_the_mean_size": 2.1, "mean_absolute_difference_in_changes_between_members_as_percent_of_their_mean_size": null}, "B2GP-PLYP-D3(BJ) against ωB97M-V": {"on_each_member's_sign": {"agree": 3, "disagree": 0}, "on_each_pair's_order": {"agree": 1, "disagree": 0, "too_close_to_tell": 2}, "mean_difference": 0.0967, "mean_absolute_difference_as_percent_of_the_mean_size": 1.3, "mean_absolute_difference_in_changes_between_members_as_percent_of_their_mean_size": null}}}, {"quantity": "the threshold at 0 K of dissociative attachment, with the electron on what remains, in eV", "methods_and_checks": ["A threshold is the least energy that an electron has to bring for the parts at rest, with no barrier or resonance calculated, and a negative one means that the step gives out energy. Single points in PySCF, in a triple-zeta basis with diffuse functions (quadruple zeta for CCSD(T)), on ωB97X-D3(BJ) structures, with a shared spin–orbit shift and, unless the value is vertical, zero-point energy. A member may never have been made. Each ion has the lowest form that any start reached. Other isomers weren't searched for, and may lie lower. Thresholds of attachment aren't checked against measurements."], "members": [{"member": "e⁻ + MoCpMe(CO) → MoCp(CO)⁻ + CH3", "note": "The methods disagree on the spin of MoCpMe(CO): the singlet is lower in B2GP-PLYP-D3(BJ), by up to 0.05 eV. The relaxed MoCpMe(CO) is taken as the triplet in every method. The methods disagree on the spin of MoCp(CO)⁻: the singlet is lower in B2GP-PLYP-D3(BJ), by up to 0.10 eV. The relaxed MoCp(CO)⁻ is taken as the quintet in every method. Its own record has more doubts.", "ωB97M-V": 1.7, "PBE0-D3(BJ)": 1.61, "r²SCAN-D4": 1.47, "B2GP-PLYP-D3(BJ)": 1.67, "CCSD(T)": 1.6}, {"member": "e⁻ + FeCpMe(CO) → FeCp(CO)⁻ + CH3", "note": "In ωB97M-V, FeCp(CO)⁻ is a mixture of spins (⟨S²⟩ is 2.39, against 2.00 for a pure triplet), and no energy is corrected for that.", "ωB97M-V": 1.34, "PBE0-D3(BJ)": 1.16, "r²SCAN-D4": 1.01, "B2GP-PLYP-D3(BJ)": 1.3}, {"member": "e⁻ + RuCpMe(CO) → RuCp(CO)⁻ + CH3", "ωB97M-V": 1.4, "PBE0-D3(BJ)": 1.24, "r²SCAN-D4": 1.06, "B2GP-PLYP-D3(BJ)": 1.21}], "agreement": {"margin": 0.05, "all methods": {"on_each_member's_sign": {"agree": 3, "disagree": 0}, "on_each_pair's_order": {"agree": 2, "disagree": 1}}, "PBE0-D3(BJ) against ωB97M-V": {"on_each_member's_sign": {"agree": 3, "disagree": 0}, "on_each_pair's_order": {"agree": 3, "disagree": 0}, "mean_difference": -0.143, "mean_absolute_difference_as_percent_of_the_mean_size": 9.7, "mean_absolute_difference_in_changes_between_members_as_percent_of_their_mean_size": 25.0}, "r²SCAN-D4 against ωB97M-V": {"on_each_member's_sign": {"agree": 3, "disagree": 0}, "on_each_pair's_order": {"agree": 2, "disagree": 0, "too_close_to_tell": 1}, "mean_difference": -0.3, "mean_absolute_difference_as_percent_of_the_mean_size": 20.3, "mean_absolute_difference_in_changes_between_members_as_percent_of_their_mean_size": 30.6}, "B2GP-PLYP-D3(BJ) against ωB97M-V": {"on_each_member's_sign": {"agree": 3, "disagree": 0}, "on_each_pair's_order": {"agree": 2, "disagree": 1}, "mean_difference": -0.0867, "mean_absolute_difference_as_percent_of_the_mean_size": 5.9, "mean_absolute_difference_in_changes_between_members_as_percent_of_their_mean_size": 44.4}}}]}